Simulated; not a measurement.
{"step": "Hf(CH3O)(MeCp)2(CH3)(NH)* → Hf(CH3O)(MeCp)2(NH)* + CH3*", "abbreviations": {"MeCp": "methylcyclopentadienyl, C6H7"}, "face": "HfN(100)", "about": "Part of a network of reactions for the thermal atomic layer deposition of HfN on itself. The slab was cut from the crystal at rev-vdW-DF2's lattice (a = 4.529 Å), and is 6.9 Å thick, with its lowest 50% of atoms held and Hf and N outermost. In rev-vdW-DF2 it had the lowest surface energy of 6 endings with the film's own formula, of 6 low-index faces that aren't polar, each in its smallest cell. In rev-vdW-DF2's tests of this slab with Cl, CO and an adatom, a finer k-mesh than the energies' moved an energy of adsorption by up to 0.02 eV (1.1%), a wider cell (where the site was the same) by 0.01 eV (0.6%), and more held layers by 0.07 eV (3.0%), where the percentages are of those energies' mean size. Its low work function can bring the program's warning of density in the vacuum, but 7.5 Å more vacuum moved the energies of NH₃, NH₂ and Br by at most 0.001 eV (0.1% of their binding). Vibrations are taken on a rigid slab, so by the reduced mass the stretch of a bond to one of its N, other than H's, can be a quarter or more too low.", "method": "Plane-wave PAW DFT in our DFT code. rev-vdW-DF2 made the structures and vibrations, from starts that learned potentials proposed, and r²SCAN+rVV10, optB88-vdW and RPBE are single points on those structures. optB88-vdW is close kin to rev-vdW-DF2, so their agreement shows little, and RPBE has no dispersion, so it binds large fragments too weakly. A star marks what is adsorbed. Each fragment is alone in its cell on a clean face, where a film that grows is crowded and rough. Energies are electronic, with no zero-point energy unless they say so. The slab is Hf60N60, with its lowest 60 atoms held, in a cell of 1.54 nm² by 27.5 Å, with a dipole correction. Its k-mesh is 2×2 shifted for structures and 3×3 shifted for energies, which are extrapolated from a Gaussian smearing of 0.2 eV. Each energy had a search for lower electronic states. rev-vdW-DF2's also tested for a magnet, and the other methods have spin only where it found one. Wavenumbers are with the slab held still, so by the reduced mass the stretch of a bond to one of its atoms is too low, by up to about half where that atom is much the lighter. Reactants and products are each at their lowest found, and apart, from runs that aren't among those timed here. Atoms count as bonded within 1.22 times the sum of their covalent radii plus 0.1 Å, and hollows of different stacking aren't told apart.", "search": "The learned potential PET-MAD began 36 scans and 80 guesses with the bonds half made, and refined the lowest, which it also tried at 24 other places. Another learned potential climbed from 32 copies of the lowest tops. DFT tried 2 of the lowest paths, and a lower one may exist. Moves between sites and conformers are taken to be faster than the step. One calculator jumped between all these structures, which is the likely cause of any warning on its trajectory's energy.", "known_errors": ["Against 15 barriers of small molecules on Ru, Rh, Ir and NiAl, derived from measurements (three are those of functionals that match molecular beams, one of them RPBE), the mean absolute error was 0.41 eV (46% of the mean size) in rev-vdW-DF2, 0.50 (55%) in r²SCAN+rVV10, 0.35 (39%) in optB88-vdW and 0.16 (18%) in RPBE. On average rev-vdW-DF2 put the 7 from the gas 0.56 eV (77%) too low, the 5 splittings on the surface 0.29 eV (31%) too low and the 3 recombinations 0.28 eV (22%) too high. In rev-vdW-DF2, 29 differences between them of over 0.2 eV (0.87 on average) were 58% off, and 86% had the right sign. So rev-vdW-DF2 missed our pass mark (0.2 eV and 25%, with differences under 50% off and 85% right in sign). RPBE met it. Trends between faces are barely tested. No measured case had a halogen, a precursor or a large ligand, or was on Mo or a silicide.", "In all 26 whole reactions that were checked against tabulated enthalpies (of metal halides, carbonyls and RuO₄), all four methods put the way from the gaseous precursor to the film too far uphill, by a mean 1.6 to 1.9 eV a molecule (47% to 57% of the mean size). Their spread doesn't show this error, and how it's shared among the steps is unknown.", "A random 162 steps were searched again on PET-MAD alone, about three times as hard and from another seed. In rev-vdW-DF2 its top was over 0.1 eV lower (about 14% of a typical barrier) in 24, and that much higher in 11. Only 10 of the lower ones were converged saddles that lead to the products, and those were at most 0.5 eV lower.", "As a test of the program alone, VASP made r²SCAN+rVV10 single points on the same structures for 1099 steps of smaller fragments without spin. Its barriers differed from our DFT code's by a mean 0.004 eV (0.6% of their mean size), and by at most 0.03."], "outcome": "The top is a saddle that was converged on DFT's forces, with a negative curvature along its mode. DFT relaxations from its two sides gave the structures before and after it. Those could stop at 0.05 eV/Å, so either may be a shelf and no true minimum.", "top_above_the_reactants_eV": {"r²SCAN+rVV10": 0.4, "optB88-vdW": 0.4, "RPBE": 0.61}, "reaction_energy_eV": {"r²SCAN+rVV10": -1.1, "optB88-vdW": -0.97, "RPBE": -0.51, "signs": "agree"}, "rates": {"about": "By transition-state theory, at kT/h over the highest in free energy of the top and the two sides, with no tunnelling, diffusion or count of equivalent paths. Where two fragments meet, a constant is per site, and is to be multiplied by both coverages. The adsorbate's atoms vibrate harmonically on a rigid slab, with imaginary modes and those under 50 cm⁻¹ raised to that, which understates the entropy of what is loosely bound.", "°C": [200, 300, 400], "forward": {"rev-vdW-DF2_zero_point_change_to_the_top_eV": 0.0, "rev-vdW-DF2_prefactor_over_the_top_at_300_°C_per_s": "7.0e+12", "log10_rate_constant_per_s": {"rev-vdW-DF2": [8.7, 9.4, 9.9], "r²SCAN+rVV10": [8.6, 9.4, 9.9], "optB88-vdW": [8.6, 9.3, 9.9], "RPBE": [6.3, 7.5, 8.3], "range": [2.4, 1.9, 1.6], "range_without_RPBE": [0.1, 0.1, 0.0]}}, "backward": {"rev-vdW-DF2_zero_point_change_to_the_top_eV": 0.06, "rev-vdW-DF2_prefactor_over_the_top_at_300_°C_per_s": "7.0e+11", "log10_rate_constant_per_s": {"rev-vdW-DF2": [-3.4, -0.8, 1.1], "r²SCAN+rVV10": [-4.8, -1.9, 0.1], "optB88-vdW": [-3.4, -0.8, 1.1], "RPBE": [-0.7, 1.4, 3.0], "range": [4.1, 3.3, 2.9], "range_without_RPBE": [1.4, 1.1, 1.0]}}}, "in_rev-vdW-DF2": {"apart": {"Hf(CH3O)(MeCp)2(CH3)(NH)*": "Hf to 1 Hf; C to 1 Hf; O to 1 Hf; N to 1 Hf", "Hf(CH3O)(MeCp)2(NH)*": "Hf to 4 Hf and 1 N; C to 1 Hf (×2); O to 1 Hf; N to 1 Hf", "CH3*": "C to 1 Hf"}, "along_the_path": {"before": {"eV_against_the_top_on_the_structures_mesh": -0.37, "parting_Hf1–C2_Å": 2.3, "bonded": "Hf to 1 Hf; C to 1 Hf; O to 1 Hf; N to 1 Hf"}, "top": {"eV_against_the_top_on_the_structures_mesh": 0.0, "parting_Hf1–C2_Å": 2.74, "bonded": "Hf to 1 Hf; C to 1 Hf (×2); O to 1 Hf; N to 1 Hf"}, "after": {"eV_against_the_top_on_the_structures_mesh": -0.49, "parting_Hf1–C2_Å": 4.49, "bonded": "Hf to 2 Hf; C to 1 Hf (×2); O to 1 Hf; N to 1 Hf"}}, "at_the_top": {"bonds_to_the_slab_Å": {"Hf1–Hf(s)": [3.56], "C2–Hf(s)": [2.45], "C30–Hf(s)": [2.68], "O36–Hf(s)": [2.3], "N37–Hf(s)": [2.1]}, "own_bonds_Å": {"Hf1–C2": 2.74, "Hf1–H5": 2.22, "Hf1–C10": 2.59, "C6–C10": 1.5, "Hf1–C11": 2.58, "C10–C11": 1.42, "Hf1–C13": 2.53, "C11–C13": 1.42, "Hf1–C15": 2.49, "C13–C15": 1.42, "Hf1–C17": 2.52, "C10–C17": 1.42, "C15–C17": 1.42, "C19–C23": 1.49, "C23–C24": 1.39, "Hf1–C26": 2.64, "C24–C26": 1.44, "C26–C28": 1.42, "C23–C30": 1.44, "C28–C30": 1.41, "Hf1–O36": 2.11, "C32–O36": 1.43, "Hf1–N37": 1.98}, "bader_charge_e": -1.45, "bader_charges_e": {"Hf1": 2.25, "C2": -0.5, "C6": 0.04, "C10": -0.13, "C11": -0.14, "C13": -0.16, "C15": -0.14, "C17": -0.14, "C19": -0.0, "C23": -0.04, "C24": -0.08, "C26": -0.25, "C28": -0.11, "C30": -0.26, "C32": 0.49, "O36": -1.2, "N37": -1.4}, "work_function_eV": {"clean": 2.87, "with_it": 2.73}, "d_band_centre_of_the_bonded_atoms_when_clean_eV": 1.44, "largest_move_of_a_slab_atom_Å": 0.23, "wavenumbers_cm-1": "56i 42 48 56 67 70 77 93 101 111 130 135 138 155 163 167 184 212 219 232 237 255 258 263 269 277 301 326 330 335 338 404 464 471 487 548 591 597 605 610 615 628 636 682 716 769 774 800 804 808 845 849 857 886 928 932 948 968 995 999 1013 1016 1034 1044 1052 1066 1069 1121 1140 1186 1217 1224 1233 1242 1332 1349 1354 1356 1364 1372 1390 1401 1406 1409 1417 1421 1423 1436 1436 1453 1457 1486 1507 2763 2776 2867 2873 2906 2933 2940 2943 2984 2991 3016 3026 3094 3096 3125 3132 3139 3147 3158 3159 3418", "structure_Å": "Hf1 0.00 0.00 3.21; C2 -1.13 -2.39 2.49; H3 -2.23 -2.23 2.46; H4 -0.96 -3.47 2.67; H5 -0.85 -2.03 3.52; C6 -1.31 -1.67 6.21; H7 -1.74 -1.51 7.21; H8 -2.07 -2.18 5.60; H9 -0.46 -2.35 6.33; C10 -0.91 -0.35 5.62; C11 0.35 0.30 5.76; H12 1.22 -0.12 6.24; C13 0.26 1.58 5.17; H14 1.05 2.33 5.13; C15 -1.05 1.74 4.65; H16 -1.43 2.62 4.13; C17 -1.77 0.55 4.93; H18 -2.80 0.34 4.66; C19 5.22 -0.86 3.07; H20 5.22 -0.06 2.28; H21 5.65 -0.38 3.96; H22 5.92 -1.65 2.76; C23 3.85 -1.40 3.31; C24 2.94 -1.05 4.30; H25 3.13 -0.33 5.10; C26 1.72 -1.79 4.10; H27 0.99 -2.01 4.88; C28 1.93 -2.66 3.00; H29 1.27 -3.45 2.67; C30 3.22 -2.39 2.49; H31 3.79 -3.07 1.86; C32 2.59 1.84 2.93; H33 2.71 1.53 3.97; H34 2.41 2.93 2.87; H35 3.54 1.61 2.41; O36 1.52 1.13 2.29; N37 -1.52 0.62 2.11; H38 -2.33 1.14 2.46; Hf(s) -1.45 0.58 0.01; Hf(s) -0.65 -2.51 0.10; Hf(s) 2.50 -1.78 -0.02; Hf(s) 1.67 1.35 0.00"}}, "notes": ["Whatever has over nine atoms other than H is in a wider cell than the rest. Each energy is taken against its own cell's clean slab."], "run_times": ["a search for a fragment's poses with the learned potential PET-MAD (158 atoms): 2,524 s on 16 vCPUs (AMD EPYC).", "a search for a step's saddles with the learned potential PET-MAD (158 atoms): 9,083 s on 16 vCPUs (Intel Xeon).", "rev-vdW-DF2 search for a saddle and its ends in our DFT code, with the learned potential PET-MAD choosing the steps (158 atoms): 3,814 s on 16 vCPUs (Intel Xeon).", "rev-vdW-DF2 relaxation of a slab in our DFT code (120 atoms): 125 s on 16 vCPUs (AMD EPYC).", "a run of our DFT code that needed more memory, 2 runs (120 to 158 atoms): 291 to 345 s each on 16 vCPUs (AMD EPYC).", "rev-vdW-DF2 single point on a slab in our DFT code, with a search for lower electronic states, 2 runs (120 to 158 atoms): 822 to 1,102 s each on 32 vCPUs (AMD EPYC, Intel Xeon).", "r²SCAN+rVV10 single point on a slab in our DFT code, with a search for lower electronic states, 2 runs (120 to 158 atoms): 987 to 994 s each on 16 vCPUs (Intel Xeon).", "optB88-vdW single point on a slab in our DFT code, with a search for lower electronic states, 2 runs (120 to 158 atoms): 237 to 323 s each on 16 vCPUs (Intel Xeon).", "RPBE single point on a slab in our DFT code, with a search for lower electronic states, 2 runs (120 to 158 atoms): 226 to 257 s each on 16 vCPUs (AMD EPYC, Intel Xeon).", "rev-vdW-DF2 single point on a slab in our DFT code, with a search for lower electronic states (120 atoms): 122 s on 16 vCPUs (AMD EPYC).", "searches for saddles and their ends with a learned potential, and not DFT (158 atoms): 42 s on one shared H100.", "rev-vdW-DF2 force constants of an adsorbate by finite differences in our DFT code, 7 runs (158 atoms): 1,755 to 2,982 s each on 16 vCPUs (AMD EPYC, Intel Xeon)."]}